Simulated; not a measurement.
{"formula": "SrZrGe2O7", "space_group": "C2", "property": "surface energy and band edges", "of": {"face": "(1 0 0)", "termination": "GeO, with O at 0.28 Å beneath it as cut"}, "method": {"name": "r²SCAN on a slab, with HSE06 for the band edges that are marked so", "program": "dft", "known_error": "In our tests on ten faces, ionisation energies were on average 0.4 eV off in HSE06 and 0.8 in r²SCAN, and up to 1.1 and 1.7 too low (MgO), and seven faces' affinities 0.3 and 0.4 eV off on average, and up to 0.9 and 1.2; the surface energy is untested."}, "notes": ["The band edges are the crystal's own, and leave out the face's states in the gap.", "The cut breaks 9.3 Ge–O (1.73 to 1.75 Å) and 9.3 Sr–O (2.41 to 2.82 Å) bonds per nm², for the two new faces together.", "The slab is bare and stoichiometric. A learned potential (PET-OMat) chose its cut and starting positions, from which r²SCAN relaxed it, with its middle held. A reconstruction may have been missed.", "The remaining notes are on the crystal's structure and ground state.", "The gap in r²SCAN is typically 20 to 30% too narrow, by our tests."], "caution": "Some of these results are doubtful; see the notes after them.", "structure": {"cell": {"a": 7.211, "b": 8.888, "c": 4.859, "beta": 100.09}, "sites": [["Sr", "2a", 0, 0, 0], ["Zr", "2a", 0, 0.5952, 0], ["Ge", "4c", 0.2166, 0.2725, 0.4275], ["O", "2b", 0, 0.1961, 0.5], ["O", "4c", 0.1225, 0.7788, 0.2642], ["O", "4c", 0.1776, 0.4395, 0.2353], ["O", "4c", 0.2182, 0.6301, 0.7848]], "relaxed_in": "r²SCAN", "starting_structure": "a calculated one from the Open Quantum Materials Database", "slab": {"atoms": 55, "thickness_A": 17.7, "surface_cell": {"a": 4.86, "b": 8.89, "gamma": 90.0}}}, "values": {"surface_energy_J_per_m2": 1.35, "ionisation_energy_eV": 8.05, "electron_affinity_eV": 3.39, "ionisation_energy_hse06_eV": 8.91, "electron_affinity_hse06_eV": 3.1, "gap_at_face_eV": 3.9, "filled_surface_states_above_valence_top_eV": 0.77, "tensile_surface_stress_averaged_over_directions_N_per_m": -1.3, "outer_atoms_move_out_from_slab_middle_A": {"Ge": -1.13, "O": -0.17}}, "ground_state": {"method": "r²SCAN", "program": "dft", "energy_above_hull_meV_per_atom": 12, "magnetic_order": "none"}, "notes_on_the_results": {"notes": ["Relaxing forms new Ge–O bonds of 1.70 Å in place of severed ones.", "It moves Ge atoms by up to 2.0 Å, so the values are of a face that has rearranged, and may no longer end as it was cut."]}, "run_times": {"this_property": ["The learned potential PET-OMat, first guess at the structure, which DFT may not use (11 atoms): 17 s on 4 vCPUs (AMD EPYC).", "The learned potential PET-OMat, screening and relaxations of candidate slabs, 5 runs (at most 128 atoms): from 2.4 min (1 face) to 11 min (12 faces) on 16 vCPUs (AMD EPYC), summing to 23 min.", "r²SCAN single point, 27 runs: from 13 s (22 atoms, 54 k-points) to 12 min (132 atoms, 30 k-points, cell with vacuum) on 16 vCPUs, summing to 40 min.", "r²SCAN single point, 10 runs: from 12 s (11 atoms, 90 k-points) to 71 s (44 atoms, 10 k-points, cell with vacuum) on 4 vCPUs, summing to 4.8 min.", "r²SCAN relaxation in a fixed cell, 2 runs (cell with vacuum): 2.2 min (33 atoms, 9 k-points, 6 steps) and 2.9 min (44 atoms, 8 k-points, 8 steps) on 4 vCPUs (Intel Xeon Platinum 8488C).", "r²SCAN relaxation in a fixed cell, 7 runs (cell with vacuum): from 16 s (33 atoms, 8 k-points, 7 steps) to 65 s (66 atoms, 8 k-points, 9 steps) on 16 vCPUs (AMD EPYC), summing to 4.8 min.", "r²SCAN single point with band energies, 4 runs (cell with vacuum): from 59 s (55 atoms, 15 k-points, bands at 22 k-points) to 84 s (55 atoms, 20 k-points, bands at 29 k-points) on 16 vCPUs (AMD EPYC), summing to 4.9 min.", "r²SCAN single point with band energies, 2 runs (11 atoms, bands at 1 k-point): 8 s (36 k-points) and 10 s (54 k-points) on 4 vCPUs (AMD EPYC).", "HSE06 single point with band energies (11 atoms, 36 k-points, bands at 1 k-point): 14 s on 16 vCPUs (AMD EPYC).", "HSE06 single point, 4 runs (cell with vacuum): from 47 s (33 atoms, 6 k-points) to 78 s (44 atoms, 6 k-points) on 16 vCPUs (AMD EPYC), summing to 4.0 min.", "Together these used 21 vCPU-hours.", "These runs were for 8 cuts of its faces together."]}}